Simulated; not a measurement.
{"formula": "Cs2Pb2ICl5", "space_group": "Amm2", "property": "Bader charges", "method": {"name": "r²SCAN+rVV10, with Bader's analysis of the density", "program": "our DFT code", "known_error": "In our tests on over 100 crystals, our DFT code's and VASP's mean charges of an element differed by 0.01 e in the median, and by about 0.3 e at most, in perchlorates, where our DFT code's match a calculation with all the electrons."}, "notes": ["A Bader charge is not an oxidation state: in a salt it's usually smaller, and in an alloy it also counts how the atoms share the space.", "Our own script averages the atoms' charges, and gives any maximum of the density on a bond between two like atoms of a non-metal or metalloid to those atoms.", "The values leave out spin–orbit coupling.", "The remaining notes are on the crystal's structure and ground state.", "Without spin–orbit coupling, the gap in r²SCAN+rVV10 of a halide of Tl or Pb is typically about 10% too narrow.", "With spin–orbit coupling a gap in r²SCAN+rVV10 is usually too narrow, so it needn't be nearer the real one than the gap without."], "structure": {"cell": {"a": 5.687, "b": 11.85, "c": 11.07}, "sites": [["Cs", "2a", 0, 0, 0], ["Cs", "2a", 0, 0, 0.4677], ["Pb", "4e", 0.5, 0.2366, 0.2214], ["I", "2b", 0.5, 0, 0.7701], ["Cl", "2b", 0.5, 0, 0.1794], ["Cl", "4d", 0, 0.222, 0.2222], ["Cl", "4e", 0.5, 0.1935, 0.4705]], "relaxed_in": "r²SCAN+rVV10", "starting_structure": "a calculated one, made by putting other elements into a structure from the Materials Project or the Crystallography Open Database and relaxing it with the learned potential PET-OMat"}, "values": {"mean_charges_e": {"Cs": 0.88, "Pb": 1.28, "I": -0.63, "Cl": -0.74}, "mean_basin_volumes_Å3": {"Cs": 42.0, "Pb": 23.9, "I": 54.1, "Cl": 36.4}}, "ground_state": {"method": "r²SCAN+rVV10", "program": "our DFT code", "energy_above_hull_meV_per_atom": 32, "magnetic_order": "none"}, "run_times": {"this_property": ["Our DFT code, r²SCAN+rVV10 single point with Bader charges (10 atoms, 120 k-points): 53 s on 4 vCPUs (Intel Xeon)."]}}